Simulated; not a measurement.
{"conductor": "TaN (WC type)", "boundary": "(30-34) twin boundary", "disorientation_deg": 97, "series": ["The resistance of grain boundaries in TaN (WC type): twins by 180° on planes through [1-210]", "The resistance of grain boundaries in TaN (WC type): twins by 180° about the boundary's normal", "The resistance of the (30-34) twin boundary in WC type conductors"], "method": "Landauer transmission at zero bias between two semi-infinite perfect crystals, from plane-wave PAW DFT in our DFT code, in r²SCAN, PBEsol and LAK (the meta-GGA of Lebeda, Aschebrock and Kümmel), all on one structure. The junction's potential comes from a slab of 250 atoms, with about 25 Å or more of each crystal, k-points that span 57 Å or more, Fermi–Dirac occupations at 300 K and no search for lower electronic states. Each crystal's potential comes from a bulk run of its own. The plane waves fade out smoothly around 510 eV in r²SCAN, 480 eV in PBEsol and 570 eV in LAK. The conductance per area, G, is averaged over the electrons' energies at 300 K, with the atoms at rest, and is summed over 608 inequivalent k-points in r²SCAN, which the program refined. With G₁ and G₂ the perfect crystals' ballistic conductances, the specific resistance is 1/G − (1/G₁ + 1/G₂)/2, a formula that takes the arriving electrons' directions to be randomised. 1 fΩ m² is 10⁻¹⁵ Ω m². In r²SCAN, PBEsol and LAK we left out the program's second self-consistent run, at 300 K and on refined k-points.", "structure_found_by": "The clean boundary is flat, ordered and at 0 K. 6,498 trials on interatomic potentials, ranked by the learned potential PET-MAD, proposed its forms, at the crystal's own composition. r²SCAN relaxed the best in a periodic bicrystal, whose boundaries are about 13 Å apart, and this is the lowest that ended soundly, or the simplest that ties with it. It was then set between two perfect crystals at r²SCAN's lattice, which were held at the offset of that bicrystal's grains, and r²SCAN relaxed the 19 Å between them again, in a slab with about 7 Å or more of each.", "tests": "On 15 ordered grain boundaries in 11 conductors, 25 Å of each crystal in the slab changed the resistance by at most 0.5%. Relaxing a region about 10 Å thicker around each of those boundaries changed its resistance by at most 2%. As a second code, SIESTA with TBtrans repeated 200 of our smaller ordered boundaries in PBEsol, on the same structures and by the same formula. Of those, 95 had a guest, and 183 were drawn at random. It gave no result on 2 more. Our DFT code's whole resistance differed from SIESTA's by a median 1.3%, and by at most 20%.", "lab_check": "We found no usable measurement of the resistance of a boundary or fault in such a compound. On elemental metals' clean boundaries this method missed its lab check, as in earlier studies, since real polycrystals resisted up to several times as much.", "doubts": ["Some of these results are doubtful; see the notes after them."], "results": {"r²SCAN": {"specific_resistance_fOhm_m2": 117, "conductance_per_fOhm_m2": 0.006611, "perfect_crystal's_ballistic_conductance_per_fOhm_m2": 0.0289, "percent_of_channels_reflected": 77.1, "program's_estimate_of_the_k_sum's_error_in_the_conductance_percent": 0.8}, "PBEsol": {"specific_resistance_fOhm_m2": 106, "conductance_per_fOhm_m2": 0.007593, "perfect_crystal's_ballistic_conductance_per_fOhm_m2": 0.0385, "percent_of_channels_reflected": 80.3, "program's_estimate_of_the_k_sum's_error_in_the_conductance_percent": 0.9}, "LAK": {"specific_resistance_fOhm_m2": 152, "conductance_per_fOhm_m2": 0.005144, "perfect_crystal's_ballistic_conductance_per_fOhm_m2": 0.0234, "percent_of_channels_reflected": 78.0, "program's_estimate_of_the_k_sum's_error_in_the_conductance_percent": 0.9}, "PBEsol+SOC": {"no_result": "It ran out of memory."}}, "range_across_methods_as_percent_of_their_mean": 36.8, "resistivity_that_one_such_boundary_across_a_line_every_10_nm_would_add_uOhm_cm": {"r²SCAN": 1170, "PBEsol": 1060, "LAK": 1520}, "copper_calculated_likewise": {"boundary": "Σ5 (210)[001] symmetric tilt boundary", "specific_resistance_fOhm_m2": {"r²SCAN": 0.142, "PBEsol": 0.14, "LAK": 0.146}, "this_boundary's_over_that": {"r²SCAN": 820, "PBEsol": 760, "LAK": 1000}}, "the_boundary": {"about": "In r²SCAN, for the clean boundary in the periodic bicrystal. A bond joins unlike atoms within 2.78 Å. An atom is disturbed if its neighbours lie, as a root mean square, over a tenth of the shortest bond from their places in either grain.", "lattice_constants_A": [2.937, 2.937, 2.885], "energy_J_m2": 2.618, "excess_volume_A3_per_A2": 0.38, "repeat's_area_A2": 39.2, "the_boundary's_plane_is": "no mirror or glide plane", "disturbed_atoms_per_nm2": 63.7, "net_bonds_missing_per_nm2": 17.8, "shortest_distances_A": {"bicrystal": {"N–N": 2.44, "N–Ta": 2.07, "Ta–Ta": 2.83}, "bulk": {"N–N": 2.88, "N–Ta": 2.23, "Ta–Ta": 2.88}}}, "its_electrons": {"method": "r²SCAN", "percent_reflected_at_0.15_eV_below_the_Fermi_level_at_it_and_0.15_eV_above": [70, 76, 91], "least_and_most_Bader_charge_e": {"between_the_crystals": {"N": [-1.76, -1.61], "Ta": [0.62, 2.13]}, "in_the_lower_crystal": {"N": -1.66, "Ta": 1.66}}}, "structure": {"repeat_in_the_plane_A": [[2.9365, 0.0, 0.0], [0.0, 13.3556, 0.0]], "lower_crystal": {"fills_the_heights_below_A": 3.837, "vectors_A": [[-2.9365, 0.0, 0.0], [0.0, -13.3556, 0.0], [1.4683, -3.8062, 0.5493]], "atoms_A": [["Ta", 0.0, 4.213, 6.309], ["N", 0.0, 4.57, 8.506]]}, "atoms_between_A": [["N", 0.0, 8.319, 4.116], ["Ta", 0.0, 6.092, 4.103], ["N", 1.468, 4.505, 4.65], ["Ta", 1.468, 2.269, 4.656], ["N", 0.0, 0.686, 5.217], ["Ta", 0.0, 11.824, 5.225], ["N", 1.468, 10.258, 5.786], ["Ta", 1.468, 8.045, 5.759], ["N", 0.0, 6.458, 6.285], ["Ta", 0.0, 4.213, 6.28], ["N", 1.468, 2.627, 6.84], ["Ta", 1.468, 0.392, 6.872], ["Ta", 0.0, 9.979, 7.456], ["N", 0.0, 12.183, 7.462], ["Ta", 1.468, 6.178, 7.906], ["N", 1.468, 8.41, 7.964], ["N", 0.0, 4.578, 8.446], ["Ta", 0.0, 2.345, 8.475], ["N", 1.468, 0.766, 9.066], ["Ta", 1.468, 11.906, 9.15], ["Ta", 0.0, 8.084, 9.627], ["N", 0.0, 10.329, 9.739], ["N", 1.468, 6.613, 9.948], ["Ta", 1.468, 4.31, 10.1], ["N", 0.0, 2.756, 10.545], ["Ta", 0.0, 0.602, 10.741], ["N", 1.468, 12.382, 11.315], ["N", 0.0, 5.057, 11.382], ["Ta", 1.468, 10.02, 11.483], ["N", 0.0, 8.305, 11.784], ["Ta", 1.468, 6.481, 12.046], ["Ta", 0.0, 3.385, 12.652], ["N", 0.0, 1.163, 12.806], ["Ta", 0.0, 12.195, 12.951], ["N", 1.468, 4.88, 13.422], ["Ta", 0.0, 8.2, 13.849], ["Ta", 1.468, 1.496, 14.344], ["N", 1.468, 12.657, 14.501], ["Ta", 1.468, 10.455, 14.805], ["Ta", 0.0, 5.371, 14.848], ["N", 0.0, 3.086, 14.894], ["N", 1.468, 7.011, 15.381], ["Ta", 0.0, 13.012, 16.083], ["N", 0.0, 10.906, 16.24], ["Ta", 1.468, 3.447, 16.535], ["N", 1.468, 1.234, 16.596], ["Ta", 0.0, 7.364, 17.049], ["N", 0.0, 5.081, 17.06], ["Ta", 1.468, 11.054, 17.731], ["N", 1.468, 8.83, 17.762], ["Ta", 0.0, 1.54, 18.228], ["N", 0.0, 12.681, 18.277], ["Ta", 1.468, 5.364, 18.712], ["N", 1.468, 3.131, 18.753], ["N", 0.0, 6.912, 19.285], ["Ta", 0.0, 9.113, 19.338], ["N", 1.468, 10.717, 19.9], ["Ta", 1.468, 12.958, 19.892], ["N", 0.0, 1.189, 20.427], ["Ta", 0.0, 3.418, 20.405], ["N", 1.468, 4.982, 20.95], ["Ta", 1.468, 7.191, 20.965], ["N", 0.0, 8.779, 21.524], ["Ta", 0.0, 11.008, 21.527], ["N", 1.468, 12.595, 22.076], ["Ta", 1.468, 1.472, 22.071]], "upper_crystal": {"fills_the_heights_above_A": 22.342, "vectors_A": [[2.9365, 0.0, 0.0], [0.0, 13.3556, 0.0], [-1.4683, 3.8062, 0.5493]], "atoms_A": [["Ta", 0.0, 9.142, 19.321], ["N", 0.0, 8.786, 21.518]]}}, "notes_on_the_results": {"doubts": ["Few or none of the search's random starts led straight to this form, so a lower one may well exist.", "In r²SCAN, PBEsol and LAK: a crystal has few channels. "]}, "run_times": ["r²SCAN relaxation between two leads, in our DFT code (118 atoms): 401 s on 32 vCPUs (AMD EPYC 9755).", "r²SCAN transmission in our DFT code (250 atoms): 354 s on one H100.", "PBEsol transmission in our DFT code (250 atoms): 361 s on one H100.", "LAK transmission in our DFT code (250 atoms): 383 s on one H100.", "transmission in our DFT code, with no result as it ran out of memory, 3 runs: 46 to 48 s each on one H100.", "PBEsol+SOC transmission in our DFT code, in which at least one calculation stopped for want of memory, 3 runs: 3 to 7 s each on 32 vCPUs (AMD EPYC, AMD EPYC 9755)."]}